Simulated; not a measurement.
{"formula": "Y2ZrZn6", "space_group": "P6/mmm", "property": "magnetic moments under pressure", "method": {"name": "r²SCAN, from cells of slightly less and more volume with the shape and atoms relaxed, at 0 K", "program": "dft", "known_error": "In our tests of r²SCAN on three strongly magnetic metals, the net moment's fall with pressure was within 12% of the measured one in two of them, but three times too small in YFe₂, and in 29 crystals whose d ln m/d ln V was 1 or more, another meta-GGA found no magnetic order in half, and typically differed by a factor of two in the rest."}, "notes": ["The remaining notes are on the crystal's structure and ground state.", "r²SCAN can give a metal moments that are too large, or that the real one lacks, and can choose the wrong order."], "structure": {"cell": {"a": 7.586, "c": 3.4}, "sites": [["Y", "2c", "1/3", "2/3", 0], ["Zr", "1a", 0, 0, 0], ["Zn", "6k", 0.3277, 0, 0.5]], "relaxed_in": "r²SCAN", "starting_structure": "a calculated one from the Alexandria database"}, "values": {"log_moment_slope_with_log_volume": 0.53, "hydrostatic_bulk_modulus_GPa": 83.7}, "ground_state": {"method": "r²SCAN", "program": "dft", "energy_above_hull_meV_per_atom": 35, "magnetic_order": "ferromagnetic"}, "notes_on_the_results": {"notes": ["With 2% less and more volume (steps of 0.02 in ln V), and the shape and atoms relaxed, in the same magnetic order, the pressure changes by +1.74 and −1.61 GPa, which is a bulk modulus of 83.7 GPa. Each 1% of volume changes a by 0.25% and c by 0.50%.", "The integral of the spin density's size, which is 0.09 μB per atom, changes by −1.20% when squeezed and by +0.92% when stretched, so d ln m/d ln V is 0.53. The net moment changes by 0.000 and −0.003 μB per formula unit."]}, "run_times": {"this_property": ["r²SCAN relaxation in a fixed cell, 7 runs (9 atoms, 735 k-points, spin-polarised): from 11 s (1 step) to 42 s (3 steps) on 16 vCPUs, summing to 2.8 min."]}}